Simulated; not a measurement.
{"formula": "CsCu2I3", "space_group": "Cmcm", "property": "the gap and the moments in a hybrid functional", "method": {"name": "a hybrid functional, starting from the crystal as relaxed in r²SCAN+rVV10", "program": "dft", "settings": {"hybrid": "r2SCAN0"}, "run_in": "r²SCAN0", "as_run": ["The DFT code calculated the crystal as relaxed in r²SCAN+rVV10, with no atom moved, in r²SCAN0, which has 25% exact exchange at every range, with the rest of exchange and correlation from r²SCAN."], "in_general": "Bands and any moments are made self-consistent in the hybrid from the ground state's magnetic order, with atoms held and without spin–orbit coupling. The less a crystal screens, the more exact exchange it needs. In our tests against 125 nonmagnetic solids' measured gaps, HSE06 was mostly nearer where PBE0 gave under 5 eV, which averaged 0.5 too wide. PBE0 was nearer above. Beyond 6.5 eV both fell short. The DFT code gives the levels and the moments, and our own scripts find the band edges among them.", "caveats": ["Spin–orbit coupling, which is left out, may narrow this gap. In our tests on 207 iodides, pooled over methods from PBE and r²SCAN to hybrids and G₀W₀, it took 0.2 eV off the gap in the median, and up to 0.5."]}, "notes": ["The DFT code calculated the crystal as relaxed in r²SCAN+rVV10, with no atom moved, in r²SCAN0, which has 25% exact exchange at every range, with the rest of exchange and correlation from r²SCAN."], "values": {"band_gap_by_r²SCAN0_in_eV": 4.25}, "structure": {"cell": {"a": 10.077, "b": 13.066, "c": 6.178}, "sites": [["Cs", "4c", 0, 0.1625, 0.25], ["Cu", "8e", 0.3709, 0, 0], ["I", "4c", 0, 0.63, 0.25], ["I", "8g", 0.2219, 0.8846, 0.25]], "relaxed_in": "r²SCAN+rVV10", "starting_structure": "a measured one from the Crystallography Open Database"}, "notes_on_the_results": {"notes": ["Band gap (r²SCAN0): 4.25 eV, direct, at Γ. Spin–orbit coupling, which is left out, may narrow this gap. In our tests on 207 iodides, pooled over methods from PBE and r²SCAN to hybrids and G₀W₀, it took 0.2 eV off the gap in the median, and up to 0.5. r²SCAN+rVV10's own gap is 2.35 eV, and direct."]}, "run_times": {"this_calculation": ["r²SCAN0 single point with band energies (12 atoms, 36 k-points, bands at 2 k-points): 40 s on 16 vCPUs (AMD EPYC)."]}}